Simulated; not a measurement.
{"formula": "Cr3TeBr7", "space_group": "P3m1", "property": "relaxed structure and formation energy", "method": {"name": "r²SCAN+U+rVV10 (U = 1 eV on Cr)", "program": "dft", "known_error": "On oxides and halides with a U in our tests, it missed measured formation enthalpies by 0.03 eV per atom and volumes by 2% on average. Its competing phases and elements may have used any of our builds. Put on one zero, their energies agreed within 0.13 meV per atom in nine of ten, but about one magnetic run in fifty ended in another state."}, "notes": ["A learned potential took the relaxation's first steps, and DFT finished it. No distortion of lower symmetry was looked for, except any that an order of spins or orbitals brings, so the crystal may be unstable against one.", "The values with spin–orbit coupling rest on a further run, with no atom moved and the spins started along c. All the others leave it out.", "The hull is built from a list of measured and predicted phases of these elements, in the same method. Most of those were relaxed by a learned potential and then loosely by DFT, which in a few left the potential's cell as it was.", "The energies of the metals with a U, and of O₂, F₂ and Cl₂, each have a shift that is fitted to measured formation enthalpies.", "A label such as Br1 counts that element's sites, in the structure's order.", "Our list of phases has no other structure of this formula, so none was compared.", "Its gap is called direct or indirect in the zone of the magnetic cell, which is twice as large as the crystal's primitive cell and folds its bands.", "In our tests on five chlorides and bromides, the gap in r²SCAN with a U was up to 1.5 eV too narrow.", "With spin–orbit coupling a gap in r²SCAN+U+rVV10 is usually too narrow, so it needn't be nearer the real one than the gap without.", "r²SCAN+U+rVV10 can choose the wrong magnetic order, or give one to a crystal that really has none."], "caution": "Some of these results are doubtful; see the notes after them.", "values": {"formation_energy_eV_per_atom": -0.89, "energy_above_hull_meV_per_atom": 9, "band_gap_eV": 1.64, "gap_is_direct": false, "least_direct_gap_eV": 1.73, "density_g_per_cm3": 4.75, "volume_Å3_per_atom": 26.76, "magnetic_order": "antiferromagnetic", "kind_of_order_is_decided_in_this_method": true, "net_moment_μB_per_formula_unit": 0.0, "formation_energy_with_spin_orbit_eV_per_atom": -0.887, "band_gap_with_spin_orbit_eV": 1.49, "dimensions_of_bonding": 2, "is_polar": true, "nearest_neighbours_Å": {"Cr–Br": 2.52, "Cr–Te": 2.69}, "neighbours": {"Cr": "5 Br (2 at 2.52, 2 at 2.53 and 1 at 2.64 Å) and 1 Te at 2.69 Å [CrBr₅Te octahedron]", "Te": "3 Cr at 2.69 Å", "Br1": "3 Cr at 2.64 Å", "Br2": "2 Cr at 2.52 Å (94° apart)", "Br3": "2 Cr at 2.53 Å (95° apart)"}, "shortest_distances_of_other_pairs_Å": {"Cr–Cr": 3.68}, "lowest_mixture_of_other_formulas": [{"formula": "CrBr3", "space_group": "R-3", "share_of_atoms": 0.727, "formation_energy_eV_per_atom": -0.996, "structure_is_from": "the Materials Project"}, {"formula": "CrTeBr", "space_group": "P3m1", "share_of_atoms": 0.273, "formation_energy_eV_per_atom": -0.642, "structure_is_from": "Alexandria"}], "energy_above_that_mixture_meV_per_atom": 9}, "structure": {"cell": {"a": 7.404, "c": 6.201}, "sites": [["Cr", "3d", 0.1677, 0.8323, 0], ["Te", "1a", 0, 0, 0.2597], ["Br", "1b", "1/3", "2/3", 0.7473], ["Br", "3d", 0.4941, 0.5059, 0.2276], ["Br", "3d", 0.8386, 0.1614, 0.7757]], "relaxed_in": "r²SCAN+U+rVV10 (U = 1 eV on Cr)", "before_relaxation": {"source": "a calculated one, made by putting other elements into a structure from the Materials Project or the Crystallography Open Database and relaxing it with the learned potential PET-OMat", "space_group": "P3m1", "cell": {"a": 7.506, "c": 6.88}, "sites": [["Cr", "3d", 0.1662, 0.8338, 0], ["Te", "1a", 0, 0, 0.2322], ["Br", "1b", "1/3", "2/3", 0.774], ["Br", "3d", 0.4915, 0.5085, 0.2001], ["Br", "3d", 0.8423, 0.1577, 0.798]]}}, "notes_on_the_results": {"notes": ["Through its 1 Te and 5 Br, Cr shares edges with 4 Cr.", "The strongest bonds, judged by their lengths, form layers, and the shortest contact between those is Te–Br at 3.81 Å.", "The formation energy is relative to Cr's fitted energy, trigonal Te and solid Br₂.", "In its magnetic order, a distortion strains the crystal by up to 0.3% and shifts atoms by up to 0.01 Å, which is averaged out in the structure that is given.", "Occupations of the d shells' natural orbitals, out of 1 for each spin, with U = 1 eV on Cr: Cr, majority 0.99 × 3, 0.59, 0.41 and minority 0.24, 0.23, 0.08, 0.06 × 2."]}, "run_times": {"relaxation_and_ground_state": ["r²SCAN+U+rVV10 single point, 7 runs (spin-polarised): from 12 s (11 atoms, 36 k-points, light settings) to 18 s (22 atoms, 18 k-points, light settings) on 4 vCPUs (AMD EPYC), summing to 1.8 min.", "r²SCAN+U+rVV10 single point, 10 runs (spin-polarised, light settings): from 8 s (22 atoms, 24 k-points) to 18 s (22 atoms, 40 k-points) on 16 vCPUs, summing to 2.0 min.", "r²SCAN+U+rVV10 relaxation, 6 runs (spin-polarised): from 9 s (11 atoms, 36 k-points, 2 steps) to 32 s (22 atoms, 90 k-points, 2 steps) on 16 vCPUs (AMD EPYC), summing to 1.7 min.", "r²SCAN+U+rVV10 single point with band energies, 4 runs (22 atoms, spin-polarised): from 17 s (12 k-points, bands at 14 k-points) to 1.8 min (90 k-points, bands at 39 k-points) on 16 vCPUs, summing to 4.4 min.", "r²SCAN+U+rVV10+SOC single point with band energies, 2 runs (22 atoms, 12 k-points): 32 s (with a search for the band edges over many further k-points) and 37 s (bands at 14 k-points) on 16 vCPUs (AMD EPYC).", "Together these used 2.6 vCPU-hours."]}}